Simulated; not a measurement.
{"material": "amorphous SiO₂/largely crystalline HfO₂ with an oxide layer of 75% Nb and 25% Ca", "family": "dipole layers between amorphous silica and largely crystalline hafnia", "design": {"dopant": "Ca", "codopant": "Nb", "share": 75}, "added_cations_1e14_per_cm2": {"Ca": 1.81, "Nb": 5.44}, "method": "Learned potentials made this structure. NEP89 quenched the two films, and PET-MAD relaxed them, and then, with every mass set to 25 u, melted the middle of the stack at 5000 K, held it at 3200 K for 4.5 ps, cooled it to 1400 K in 9 ps and then to 100 K, and relaxed it. r²SCAN at 500 eV (PAW, Γ point, dipole correction) then relaxed it for up to 12 steps, towards 0.12 eV/Å. Atoms tagged 0 stayed where the potentials put them, and those tagged 2 moved as one body. The undoped stacks' and crystalline oxides' values were calculated beforehand in the DFT code, with the same PAW files. A threshold shift is the vacuum step of a blank, which is the same stack with a layer of HfO₂, less this stack's.", "check_against_measurements": "This method missed its check: for six elements, differences between mean shifts were 0.32 V off, where 0.25 was allowed and predicting no change gives 0.44. That supports a large change's direction, and not its size. The other quantities are unchecked. No measured shift was compared for Ca. No measured shift was compared for Nb.", "limits": "There is no silicon channel, gate metal or fixed charge, and the layer was put at the interface by hand. The potentials have no explicit long-range electrostatics. PET-MAD's energies favour large dipoles more than r²SCAN's do, so it probably exaggerates differences between layers. The slab's free faces can set its gap. The melt's height is fixed by an assumed volume for each oxide, which the added thickness mostly repeats.", "note": "This is one small glass. Its step scatters from glass to glass by 0.6 to 1.2 V, depending on the layer, so only the mean of many is a prediction. A state's shares are as the DFT code divides it among the atoms, and another division would give other shares.", "zero_of_the_shifts": "The blank only adds HfO₂ to HfO₂, which should shift nothing, yet its vacuum step lies 0.26 ± 0.05 V from that of the stack with no layer, for an unknown cause. So the zero of these shifts is unsure by about that much, and those from the blank were mostly more negative than the measured ones.", "threshold_shift_of_all_cells_V": {"mean": -0.289, "standard_error": 0.073, "cells": 126, "mean_from_the_stack_with_no_layer": -0.029}, "r2SCAN": {"vacuum_step_hafnia_less_silica_eV": -0.917, "slab_gap_eV": 2.922, "highest_filled_state_shares": {"Si": 0.0, "O": 0.94, "Hf": 0.06, "Nb": 0.0, "Ca": 0.0}, "lowest_empty_state_shares": {"Si": 0.01, "O": 0.32, "Hf": 0.02, "Nb": 0.65, "Ca": 0.0}, "threshold_shift_V": -1.015, "largest_force_left_eV_per_angstrom": 0.064, "dopants": {"Ca": {"effective_coordination_number": 4.92, "oxygen_bond_angstrom": 2.386, "share_of_its_oxygens_on_Si": 0.5, "share_of_its_oxygens_on_Hf": 0.33}, "Nb": {"effective_coordination_number": 4.65, "oxygen_bond_angstrom": 1.921, "share_of_its_oxygens_on_Si": 0.11, "share_of_its_oxygens_on_Hf": 0.75}}, "Si_O_Si_bridges": 45, "oxygens_on_one_Si": 6, "O_O_bonds": 0}, "structure_from_the_learned_potentials": {"cell_angstrom": [10.5, 10.5, 29.0], "elements": "Si O O O O Si Si O O O Si O Si O O Si Si O Si Si O O O O O O O Si O O Si O O O O O O O Si O Si Si O O Si O Si O O O O Si O O O O Si O O O Si O O Si O O Si O O Si Si Si O Hf Hf O O O O O O O O Hf O Hf O O O O O Hf O Hf O Hf O O O O O Hf Hf O O Hf Hf O O O O O Hf Hf O O O O Hf Hf O O O O Hf Hf O O O O Hf Hf O O Hf Hf O Hf Hf O O O Hf O Nb O O O Ca O O O Nb Nb O Nb O O O O O O O O Nb O Ca O Nb", "tags": "0000010110110111001010101011001011000011011001010110110111100001101001002212221211111122212121211221211122121112221111221221121112222221122122111111111111111111111111111", "positions_angstrom": [[2.89, 8.423, 5.603], [7.888, 6.806, 5.951], [8.286, 2.009, 6.929], [9.665, 8.575, 5.455], [4.387, 8.602, 5.027], [6.856, 3.758, 13.356], [6.776, 9.222, 8.484], [4.141, 3.26, 9.703], [0.084, 4.806, 12.246], [8.072, 8.752, 7.62], [10.428, 9.477, 13.085], [0.107, 6.187, 10.051], [1.938, 3.24, 6.67], [7.682, 10.145, 9.606], [4.602, 7.116, 14.256], [9.016, 6.175, 9.651], [1.843, 8.073, 8.144], [3.144, 2.26, 6.19], [8.566, 10.279, 10.984], [1.388, 6.0, 6.144], [6.407, 2.223, 10.263], [4.971, 0.527, 5.438], [10.451, 0.402, 13.875], [1.742, 9.541, 5.245], [8.395, 5.091, 10.791], [8.966, 5.626, 8.139], [8.2, 7.464, 10.027], [9.304, 4.016, 11.614], [0.643, 9.047, 7.603], [0.4, 2.81, 6.366], [0.139, 1.659, 9.97], [2.182, 4.626, 5.907], [3.702, 8.658, 11.529], [8.382, 3.539, 12.857], [7.006, 9.18, 5.192], [5.868, 2.868, 5.882], [1.496, 6.551, 7.676], [10.315, 5.756, 5.847], [2.155, 8.306, 11.316], [5.684, 8.709, 9.686], [8.16, 8.385, 6.026], [6.262, 1.431, 11.647], [6.835, 3.902, 15.027], [10.125, 0.452, 5.975], [8.85, 5.644, 6.516], [1.722, 1.955, 10.246], [0.329, 9.528, 6.065], [1.985, 8.304, 9.704], [4.987, 1.571, 7.941], [9.795, 2.926, 10.544], [1.864, 6.813, 11.889], [9.874, 1.693, 6.947], [4.003, 10.105, 14.488], [5.121, 0.309, 11.412], [2.157, 7.042, 5.167], [7.689, 0.759, 11.949], [5.161, 9.194, 11.141], [2.159, 4.549, 10.66], [10.038, 0.391, 10.724], [5.635, 9.435, 7.357], [4.702, 1.822, 6.349], [6.578, 3.609, 8.243], [3.113, 8.473, 7.22], [1.074, 5.597, 11.206], [9.32, 9.91, 16.222], [1.97, 3.516, 8.255], [2.528, 3.294, 9.737], [10.328, 1.296, 8.432], [8.047, 4.34, 6.052], [5.498, 2.681, 9.035], [7.188, 3.207, 6.774], [5.518, 9.542, 5.744], [3.445, 1.923, 22.145], [10.444, 0.452, 23.538], [5.024, 7.316, 18.284], [6.94, 1.922, 22.15], [5.19, 4.41, 23.915], [5.196, 6.851, 23.966], [5.122, 8.526, 20.198], [5.196, 9.659, 23.911], [1.789, 3.33, 20.268], [1.677, 7.066, 16.539], [8.734, 8.577, 20.326], [3.344, 9.895, 19.886], [1.594, 0.549, 20.143], [10.318, 4.771, 19.877], [10.442, 4.45, 21.958], [10.439, 7.174, 22.153], [10.45, 9.701, 21.954], [8.706, 0.538, 20.122], [1.697, 9.656, 23.909], [0.154, 0.921, 15.848], [3.442, 4.451, 21.959], [3.501, 4.648, 19.854], [10.443, 1.925, 22.152], [7.072, 4.577, 19.781], [3.37, 8.674, 18.184], [3.443, 7.171, 22.155], [8.691, 4.41, 23.913], [8.611, 3.187, 20.292], [6.947, 7.17, 22.146], [3.546, 10.1, 16.568], [0.122, 8.204, 16.108], [1.752, 8.488, 20.261], [1.697, 1.598, 23.961], [3.446, 0.452, 23.536], [1.554, 2.052, 18.653], [8.689, 6.854, 23.973], [9.927, 4.799, 15.529], [6.749, 2.701, 18.421], [7.526, 0.066, 17.962], [3.449, 9.696, 21.954], [6.943, 5.704, 23.542], [8.691, 3.04, 22.44], [5.17, 8.761, 16.366], [4.976, 1.15, 16.751], [10.344, 3.235, 18.52], [7.985, 4.753, 17.776], [6.942, 0.454, 23.54], [8.692, 8.29, 22.438], [3.122, 0.697, 18.253], [1.69, 4.406, 23.914], [8.697, 9.663, 23.906], [1.681, 5.868, 20.194], [8.71, 1.87, 18.655], [1.692, 8.287, 22.437], [8.941, 2.207, 16.421], [0.276, 8.53, 18.233], [1.43, 2.298, 16.517], [5.191, 1.603, 23.968], [5.192, 3.042, 22.44], [5.196, 8.288, 22.439], [1.687, 6.849, 23.967], [6.943, 9.7, 21.957], [10.438, 5.702, 23.543], [7.082, 9.621, 19.808], [5.428, 5.787, 19.562], [1.694, 3.04, 22.438], [3.44, 5.702, 23.545], [6.238, 5.239, 13.119], [8.691, 1.603, 23.967], [6.944, 4.448, 21.958], [10.41, 9.817, 19.818], [8.62, 5.736, 20.123], [8.481, 4.022, 16.21], [3.671, 4.56, 15.16], [5.963, 2.507, 12.843], [5.23, 0.538, 19.671], [7.742, 7.123, 12.152], [6.872, 8.193, 18.287], [10.45, 0.733, 18.179], [3.294, 6.061, 18.3], [4.997, 1.963, 18.417], [5.173, 5.451, 14.996], [6.046, 8.614, 12.402], [1.607, 7.093, 18.634], [0.32, 5.807, 18.174], [7.064, 9.343, 14.786], [8.651, 7.55, 16.389], [1.234, 9.347, 12.102], [5.622, 6.096, 16.64], [5.117, 3.336, 20.306], [1.549, 9.913, 16.064], [10.421, 8.233, 14.112], [7.63, 9.068, 16.634], [3.47, 3.243, 18.304], [1.619, 4.706, 16.327], [9.063, 9.141, 12.102], [5.302, 8.864, 14.307]]}, "structure_after_r2SCAN": {"cell_angstrom": [10.5, 10.5, 29.0], "elements": "Si O O O O Si Si O O O Si O Si O O Si Si O Si Si O O O O O O O Si O O Si O O O O O O O Si O Si Si O O Si O Si O O O O Si O O O O Si O O O Si O O Si O O Si O O Si Si Si O Hf Hf O O O O O O O O Hf O Hf O O O O O Hf O Hf O Hf O O O O O Hf Hf O O Hf Hf O O O O O Hf Hf O O O O Hf Hf O O O O Hf Hf O O O O Hf Hf O O Hf Hf O Hf Hf O O O Hf O Nb O O O Ca O O O Nb Nb O Nb O O O O O O O O Nb O Ca O Nb", "tags": "0000010110110111001010101011001011000011011001010110110111100001101001002212221211111122212121211221211122121112221111221221121112222221122122111111111111111111111111111", "positions_angstrom": [[2.89, 8.423, 5.603], [7.888, 6.806, 5.951], [8.286, 2.009, 6.929], [9.665, 8.575, 5.455], [4.387, 8.602, 5.027], [6.891, 3.396, 13.31], [6.776, 9.222, 8.484], [4.178, 3.224, 9.712], [0.042, 4.703, 12.295], [8.072, 8.752, 7.62], [10.434, 9.038, 13.06], [0.132, 5.987, 10.055], [1.938, 3.24, 6.67], [7.695, 10.06, 9.617], [4.338, 6.496, 14.146], [9.02, 6.026, 9.704], [1.843, 8.073, 8.144], [3.144, 2.26, 6.19], [8.662, 10.1, 10.944], [1.388, 6.0, 6.144], [6.441, 2.034, 10.192], [4.971, 0.527, 5.438], [10.406, -0.106, 13.924], [1.742, 9.541, 5.245], [8.426, 4.824, 10.723], [8.966, 5.626, 8.139], [8.249, 7.292, 10.202], [9.34, 3.827, 11.613], [0.643, 9.047, 7.603], [0.4, 2.81, 6.366], [0.238, 1.482, 9.965], [2.182, 4.626, 5.907], [3.765, 8.412, 11.48], [8.414, 3.258, 12.808], [7.006, 9.18, 5.192], [5.868, 2.868, 5.882], [1.496, 6.551, 7.676], [10.315, 5.756, 5.847], [2.21, 8.095, 11.299], [5.736, 8.532, 9.598], [8.16, 8.385, 6.026], [6.335, 1.178, 11.546], [6.808, 3.328, 14.964], [10.125, 0.452, 5.975], [8.85, 5.644, 6.516], [1.845, 1.739, 10.121], [0.329, 9.528, 6.065], [1.972, 8.242, 9.709], [4.987, 1.571, 7.941], [9.963, 2.722, 10.646], [1.95, 6.593, 11.838], [9.874, 1.693, 6.947], [3.918, 9.399, 14.391], [5.225, 0.033, 11.336], [2.157, 7.042, 5.167], [7.791, 0.59, 11.905], [5.232, 8.925, 11.078], [2.116, 4.288, 10.748], [10.148, 0.161, 10.641], [5.635, 9.435, 7.357], [4.702, 1.822, 6.349], [6.578, 3.609, 8.243], [3.113, 8.473, 7.22], [1.072, 5.405, 11.226], [9.18, 9.023, 16.078], [1.97, 3.516, 8.255], [2.56, 3.161, 9.71], [10.328, 1.296, 8.432], [8.047, 4.34, 6.052], [5.53, 2.648, 9.037], [7.188, 3.207, 6.774], [5.518, 9.542, 5.744], [3.337, 0.833, 22.06], [10.336, -0.638, 23.453], [4.925, 6.308, 18.334], [6.832, 0.832, 22.064], [5.082, 3.32, 23.83], [5.088, 5.761, 23.88], [5.019, 7.47, 20.135], [5.088, 8.569, 23.826], [1.685, 2.289, 20.225], [1.516, 6.094, 16.422], [8.642, 7.534, 20.21], [3.251, 8.865, 19.787], [1.489, -0.509, 20.072], [10.196, 3.76, 19.829], [10.334, 3.36, 21.872], [10.331, 6.084, 22.067], [10.342, 8.611, 21.868], [8.598, -0.492, 20.045], [1.589, 8.566, 23.824], [0.042, 0.079, 15.9], [3.334, 3.361, 21.874], [3.357, 3.662, 19.795], [10.335, 0.835, 22.066], [6.976, 3.554, 19.736], [3.409, 7.756, 18.011], [3.335, 6.081, 22.07], [8.583, 3.32, 23.828], [8.479, 2.15, 20.22], [6.839, 6.079, 22.061], [3.524, 9.302, 16.462], [0.082, 7.377, 15.96], [1.669, 7.42, 20.132], [1.589, 0.508, 23.876], [3.338, -0.638, 23.451], [1.452, 1.061, 18.629], [8.581, 5.764, 23.887], [9.871, 3.858, 15.512], [6.653, 1.729, 18.355], [7.446, -0.943, 17.871], [3.341, 8.606, 21.869], [6.835, 4.614, 23.457], [8.583, 1.95, 22.355], [5.286, 8.196, 16.144], [4.841, 0.384, 16.681], [10.225, 2.234, 18.491], [7.858, 3.854, 17.757], [6.834, -0.636, 23.455], [8.584, 7.2, 22.352], [3.052, -0.244, 18.232], [1.582, 3.316, 23.828], [8.589, 8.573, 23.82], [1.561, 4.826, 20.108], [8.58, 0.86, 18.579], [1.584, 7.197, 22.352], [8.804, 1.314, 16.393], [0.205, 7.596, 18.09], [1.374, 1.401, 16.531], [5.083, 0.513, 23.882], [5.084, 1.952, 22.355], [5.088, 7.198, 22.353], [1.579, 5.758, 23.882], [6.835, 8.61, 21.872], [10.33, 4.612, 23.458], [7.0, 8.596, 19.706], [5.281, 4.736, 19.537], [1.586, 1.95, 22.352], [3.332, 4.612, 23.46], [6.244, 4.867, 13.149], [8.583, 0.512, 23.882], [6.836, 3.357, 21.873], [10.297, 8.797, 19.731], [8.504, 4.708, 20.132], [8.391, 3.152, 16.186], [3.598, 3.818, 14.945], [5.96, 2.208, 12.74], [5.145, -0.505, 19.593], [7.987, 6.979, 12.453], [6.744, 7.211, 18.155], [10.343, -0.245, 18.117], [3.167, 5.107, 18.232], [4.886, 1.016, 18.433], [5.023, 4.839, 14.852], [6.087, 8.256, 12.294], [1.446, 6.08, 18.512], [0.134, 4.846, 18.124], [7.122, 7.984, 14.548], [8.667, 6.612, 16.318], [1.29, 9.07, 12.159], [5.457, 5.401, 16.522], [4.986, 2.268, 20.219], [1.47, 9.042, 15.997], [10.305, 7.658, 13.911], [7.539, 8.065, 16.491], [3.351, 2.299, 18.258], [1.594, 3.738, 16.175], [9.113, 8.94, 12.034], [5.21, 8.143, 14.136]]}, "run_times": ["melt and quench of 2 cells with the learned potential PET-MAD, 64 runs (169 atoms): 3,051 to 6,367 s each on 4 vCPUs (AMD EPYC).", "r²SCAN relaxation, 128 runs (169 atoms): 98 to 828 s each on 16 vCPUs (AMD EPYC, Intel Xeon).", "HSE06 single point, 3 runs (169 atoms): 492 to 898 s each on 16 vCPUs (AMD EPYC, Intel Xeon)."]}